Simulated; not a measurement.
{"formula": "Mg3MnN4", "space_group": "Pmn2_1", "property": "magnetocrystalline anisotropy and orbital moments", "method": {"name": "r²SCAN with spin–orbit coupling, in the projected form, by second variation, summed by tetrahedra, without the spins' canting", "program": "dft", "known_error": "On 20 ferromagnetic metals in our tests, given their measured structures and orders, it had the measured easy direction for 16 and the anisotropy constant within a factor of two for 10, but another order can reverse its sign. r²SCAN has no unique form for spins that can tilt. On 60 random magnets with small cells, in the DFT code but with smearing, older PAW data and coarser k-meshes, the spin–orbit part in its multicollinear form, which we trust less, differed from the projected form's by a median of 21%, and had the other sign for 6."}, "notes": ["The anisotropy is for 0 K, and includes the dipolar energy. We haven't tested the orbital moments against measurements.", "An element's sites are numbered as they come in the structure.", "The remaining notes are on the crystal's structure and ground state.", "r²SCAN can give a metal moments that are too large, or that the real one lacks, and can choose the wrong order."], "caution": "Some of these results are doubtful; see the notes after them.", "structure": {"cell": {"a": 6.526, "b": 5.679, "c": 5.161}, "sites": [["Mg", "2a", 0, 0.1509, 0], ["Mg", "4b", 0.2468, 0.3283, 0.4987], ["Mn", "2a", 0, 0.825, 0.4902], ["N", "2a", 0, 0.1156, 0.593], ["N", "2a", 0, 0.8205, 0.1586], ["N", "4b", 0.2215, 0.6819, 0.5949]], "relaxed_in": "r²SCAN", "starting_structure": "a calculated one from the Alexandria database"}, "values": {"anisotropy_constant_MJ_per_m3": 0.012, "anisotropy_energy_meV_per_magnetic_atom": 0.0071, "easy_axis": "c", "hard_axis": "a", "direction_is_clear_of_the_k_point_error": false, "spin_magnetisation_T": 0.12, "orbital_moments_μB": {"spins along c": {"Mn": -0.011}, "spins along b": {"Mn": -0.009}}}, "ground_state": {"method": "r²SCAN", "program": "dft", "energy_above_hull_meV_per_atom": 137, "magnetic_order": "ferromagnetic"}, "notes_on_the_results": {"notes": ["Spin–orbit coupling is added to the collinear state by second variation. In r²SCAN the spin moments within atomic spheres are Mn 0.96, N1 −0.03, N2 −0.04, N3 −0.04 μB.", "The easiest direction comes out as c. Spins along b cost 0.0071 meV per magnetic atom more, and along a, the hardest, 0.0111. The barrier between the first two is K = 0.0120 MJ/m³, to within about 0.0097 from the k-points and how they are summed. K is too near its error, so which direction is easier isn't settled.", "In meV per magnetic atom, the energy along b less that along c is made of +0.0075 from spin–orbit coupling in second variation with smearing, −0.0008 from removing the smearing and +0.0004 from the dipolar fields between the atoms (without a sample's shape). Half the change in each element's spin–orbit energy is Mg −0.0006, Mn +0.0106, N −0.0025. That splits what two elements cause together equally between them, and would add up to the first part if second order were exact.", "Orbital moments are means over a site's atoms, projected on orthogonalised (Löwdin) atomic orbitals, in second variation, and positive where parallel to the atom's spin.", "The anisotropy field 2|K|/M would be 0.247 T and the hardness 1.01, but no field, magnetic hardness or energy product is given as a value, since K's sign isn't settled.", "The dipolar part is summed over the spin density of the run without spin–orbit coupling. It leaves out each atom's field on itself, taking an atom to be all the points that lie nearest to it. With touching spheres as the atoms, it would be +0.0002 meV per magnetic atom, in place of +0.0004.", "In its projected form, r²SCAN sees the spin density only along the direction that is being tested, so a tilt of the spins away from that direction has no exchange field. Symmetry lets the spins cant when they lie along some of these directions. The projected form leaves out the energy of that canting, which can exceed the whole anisotropy, and reverse its sign.", "The finest k-mesh has 1,728 points. The directions' energies are summed on it by tetrahedra, which have no smearing but converge more slowly with the k-mesh. The density, the spin and orbital moments and the elements' shares have a Gaussian smearing of 0.1 eV. The PAW data and the cutoff, of 561 eV, are the defaults of the DFT code.", "The remaining notes are on the crystal's structure and ground state.", "Without a U, r²SCAN may turn an insulating nitride with moments into a metal: in our tests HSE06 opened a gap of over 0.3 eV in 12 of 40 such metals."]}, "run_times": {"this_property": ["r²SCAN single point (16 atoms, 216 k-points, spin-polarised): 2.0 min on 4 vCPUs (Intel Xeon).", "NumPy and SciPy, dipolar sum over the spin density: 23 s on 4 vCPUs (Intel Xeon).", "r²SCAN single point with force-theorem magnetic anisotropy, continued from the converged state (16 atoms, 216 k-points, 1,728-point k-mesh for the non-self-consistent bands, spin-polarised): 15 min on 4 vCPUs (Intel Xeon).", "Together these used 70 vCPU-minutes."]}}